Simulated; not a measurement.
{"formula": "NaPdPS4", "space_group": "I4/mcm", "property": "lattice thermal conductivity", "of": {"temperature_K": 300}, "method": {"name": "the phonons' Boltzmann equation with three-phonon, four-phonon and isotope scattering, and wave-like tunnelling between branches, on forces from r²SCAN", "program": "The DFT code, phono3py 4.13 and FourPhonon 1.3, with our own scripts for the force constants", "known_error": "In our test of r²SCAN near 300 K on 7 crystals with such strongly damped phonons, it was typically a factor of 1.4 from the measured value, and mostly too low."}, "notes": ["The conductivity is a mean over directions, for the perfect lattice as it is at 0 K, whether or not that survives to this temperature.", "The force constants were fitted to the forces in 72 randomly displaced supercells, with Born charges found by perturbation theory with r²SCAN.", "The strongest bonds set the cubic forces' share, which says little of a loosely held atom.", "The carriers' medians are weighted by the heat that each mode carries, and that of the free path needn't be the product of the other two. These medians follow whichever modes still carry the heat, so more scattering can raise them.", "The carriers' speed along a direction is only its part that way, and the figures that name no direction are of the mean.", "Branches are counted from the lowest at each wavevector.", "The phonons' mesh has 490 wavevectors, and a listed mode's share of the heat is that of all its equivalent wavevectors together. The modes nearest Γ also stand for the longer waves that the mesh misses, so their shares, and those of the lowest frequencies, depend on the mesh. The four-phonon rates are sampled at random, so the lifetime and share of a mode that is scattered mostly that way can be far off.", "Tunnelling between branches is in the conductivity, and is left out of the shares of the heat and of the medians.", "Wavevectors q are in the reciprocal axes of the conventional cell.", "The remaining notes are on the crystal's structure and ground state.", "The gap in r²SCAN is typically 20 to 30% too narrow, by our tests."], "caution": "Some of these results are doubtful; see the notes after them.", "structure": {"cell": {"a": 7.35, "c": 12.362}, "sites": [["Na", "4a", 0, 0, 0.25], ["Pd", "4d", 0, 0.5, 0], ["P", "4b", 0, 0.5, 0.25], ["S", "16l", 0.1497, 0.6497, 0.1415]], "relaxed_in": "r²SCAN", "starting_structure": "a measured one from the Crystallography Open Database"}, "values": {"conductivity_W_per_m_K": 1.8, "conductivity_by_axis_W_per_m_K": {"a": 0.64, "b": 0.64, "c": 4.2}, "isotopically_pure_conductivity_W_per_m_K": 1.9, "conductivity_in_100_nm_grains_W_per_m_K": 1.5, "conductivity_by_axis_within_one_100_nm_grain_W_per_m_K": {"a": 0.52, "b": 0.52, "c": 3.5}, "frequency_below_which_heat_is_carried_in_100_nm_grains_cm-1": {"50%": 84, "90%": 262}, "percent_of_heat_by_the_lowest_three_branches_in_100_nm_grains": 42, "lattice_thermal_diffusivity_mm2_per_s": 1.2, "isochoric_heat_capacity_MJ_per_m3_K": 1.51, "heat_carriers": {"median_free_path_nm": 7.0, "median_speed_km_per_s": 3.0, "median_lifetime_ps": 2.4, "percent_of_heat_capacity_that_carries_half_the_heat": 2.1}, "heat_carriers_along_the_best_direction": {"median_speed_km_per_s": 3.6, "median_lifetime_ps": 2.1, "percent_of_heat_capacity_that_carries_half_the_heat": 1.7}, "heat_carriers_along_the_worst_direction": {"median_speed_km_per_s": 1.6, "median_lifetime_ps": 6.7, "percent_of_heat_capacity_that_carries_half_the_heat": 0.27}, "frequency_below_which_heat_is_carried_cm-1": {"50%": 55, "90%": 254}, "percent_of_heat_by_frequency_cm-1": {"0 to 50": 48, "50 to 100": 14, "100 to 150": 10, "150 to 200": 0, "200 to 250": 16, "250 to 300": 7, "300 to 350": 3, "over 350": 2}, "percent_of_heat_by_branch": {"1": 11, "2": 11, "3": 30, "4": 1, "5": 2, "6": 1, "7 to 42": 45}, "modes_that_carry_the_most_heat": [{"branch": 3, "at": "q = (1/7, 0, 1/5)", "equivalent_wavevectors": 8, "frequency_cm-1": 39, "speed_km_per_s": 6.2, "lifetime_ps": 13, "percent_of_heat": 10.3}, {"branch": 3, "at": "q = (0, 0, 1/5)", "equivalent_wavevectors": 2, "frequency_cm-1": 38, "speed_km_per_s": 6.8, "lifetime_ps": 24, "percent_of_heat": 5.2}, {"branch": 3, "at": "q = (1/7, 1/7, 1/5)", "equivalent_wavevectors": 8, "frequency_cm-1": 41, "speed_km_per_s": 5.7, "lifetime_ps": 8.7, "percent_of_heat": 5.0}, {"branch": 1, "at": "q = (1/7, 0, 0)", "equivalent_wavevectors": 4, "frequency_cm-1": 12, "speed_km_per_s": 1.8, "lifetime_ps": 77, "percent_of_heat": 3.3}, {"branch": 3, "at": "q = (2/7, 0, 1/5)", "equivalent_wavevectors": 8, "frequency_cm-1": 45, "speed_km_per_s": 4.8, "lifetime_ps": 4.3, "percent_of_heat": 1.5}, {"branch": 3, "at": "q = (2/7, 1/7, 1/5)", "equivalent_wavevectors": 16, "frequency_cm-1": 47, "speed_km_per_s": 3.9, "lifetime_ps": 3.3, "percent_of_heat": 1.5}, {"branch": 2, "at": "q = (1/7, 0, 0)", "equivalent_wavevectors": 4, "frequency_cm-1": 14, "speed_km_per_s": 2.0, "lifetime_ps": 28, "percent_of_heat": 1.4}, {"branch": 1, "at": "q = (1/7, 0, 1/5)", "equivalent_wavevectors": 8, "frequency_cm-1": 16, "speed_km_per_s": 1.8, "lifetime_ps": 22, "percent_of_heat": 1.4}], "heat_capacity_weighted_anharmonic_linewidth_percent_of_frequency": 6.0, "that_linewidth_without_four_phonon_scattering_percent": 4.0, "cubic_forces_at_classical_thermal_displacements_percent_of_harmonic": 17, "four_phonon_percent_of_heat_carrying_phonons_scattering": 24, "tunnelling_percent_of_conductivity": 12}, "ground_state": {"method": "r²SCAN", "program": "dft", "energy_above_hull_meV_per_atom": 0, "magnetic_order": "none"}, "notes_on_the_results": {"notes": ["The conductivity would be 37% higher without four-phonon scattering, and unchanged in the relaxation-time approximation.", "Our own correction for the longest sound waves, which phono3py's mesh samples poorly, gives 10% of the conductivity.", "The grains' walls are taken to scatter every phonon. The conductivity in grains includes 0.23 W/(m K) of tunnelling, which was calculated again with the walls' scattering added to the modes' widths. The values by axis within one grain include tunnelling.", "Tunnelling isn't calculated again for the mean values without four-phonon scattering and with one isotope of each element, but is held at 0.23 W/(m K).", "By the fitted force constants, the lowest optical mode at Γ is 63 cm⁻¹, with 76% of its kinetic energy on Na and 24% on S; and the lowest mode of the waves that double the cell, at the zone-boundary point q = (0, 0, 1), is 31 cm⁻¹, moving the atoms mostly perpendicular to c, with 66% of its kinetic energy on S, 18% on Na and 16% on P. Under 40 cm⁻¹ the fit can be off by tens of cm⁻¹, and can hide a weak instability. A mode can be low because its atoms are heavy, so these shares needn't show which atom is held most loosely.", "At 300 K its phonons are strongly damped. Heat then also shifts their frequencies, which is left out, and can change the value by a third or more.", "A separate calculation of its harmonic spectrum, by frozen waves, found no imaginary mode at its own wavevectors."]}, "run_times": {"this_property": ["Drawing of randomly displaced supercells: 1 s on 4 vCPUs (AMD EPYC).", "r²SCAN single point, 68 runs: from 7 s (56 atoms, 4 k-points) to 28 s (70 atoms, 2×2×2 k-mesh) on 16 vCPUs (AMD EPYC), summing to 16 min.", "r²SCAN single point, 8 runs (42 atoms): from 17 s (4 k-points) to 25 s (6 k-points) on 4 vCPUs (AMD EPYC), summing to 3.2 min.", "r²SCAN DFPT permittivity and Born charges with their ground state (14 atoms, 75 k-points, further k-points of its own for the field's response): 21 s on 16 vCPUs (AMD EPYC).", "phono3py and FourPhonon, phonon Boltzmann transport with three-phonon scattering and randomly sampled four-phonon processes, after a fit of force constants to given forces (14 atoms, 490 three-phonon q-points): 7.0 min on 16 vCPUs (AMD EPYC).", "Together these used 6.6 vCPU-hours."]}}